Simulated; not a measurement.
{"title": "First ligand exchange, on TiN(111), with a full layer of NH in the places of the next N: InMe₃ binds at N–H and loses Me as CH₄", "sort": "first ligand exchange", "process": "Steps of this sort occur in a precursor's half-cycle of atomic layer deposition. These molecules and this surface are one of many combinations that were calculated for comparison, and need not be a working process.", "equation": "N–H* + InMe₃ → N–InMe₂* + CH₄", "notation": "A star marks what is bound to the surface. Me is methyl.", "surface": "TiN(111), with a full layer of NH in the places of the next N", "molecules": ["InMe₃, trimethylindium (TMIn)", "CH₄, methane"], "series": [{"series": "on several surfaces: InMe₃ binds at X–H and loses Me as CH₄", "what_changes": "the surface", "here": "TiN(111), with a full layer of NH in the places of the next N"}, {"series": "on TiN(111), with a full layer of NH in the places of the next N: MMe₃ binds at N–H and loses Me as CH₄", "what_changes": "the central atom M", "here": "In"}], "method": {"slab": "The slab was cut from the bulk crystal, with 7 atomic layers, of which 4 are Ti. The lowest 3 are held at the bulk's places. A held layer of O covers its back. The cell has r²SCAN+rVV10's own lattice constants. The full, ordered layer is an idealised ending. For this record DFT relaxed all but the 48 held atoms of the slab's 120 (Ti₄₈N₄₈H₁₂O₁₂), in a periodic cell of 10.35 by 10.35 Å at 120° (0.93 nm²) that is 27.5 Å high.", "dft": "Plane-wave PAW DFT in our DFT code, with a cutoff of 540 eV (around which the plane waves fade out), a 3×3 mesh of k-points shifted from Γ by 0.5 and 0.5 of a step, Gaussian smearing of 0.2 eV and a dipole correction. Each gas is one molecule in a box, at the same cutoff. Structures were converged on r²SCAN+rVV10's own forces, to 0.03 eV/Å unless a doubt says otherwise, by our optimiser, in which a learned potential only chooses the next point. Each energy is then a single point with a search for lower electronic states, magnetic ones included. The values in rev-vdW-DF2 and RPBE are such single points on r²SCAN+rVV10's structures, and not those methods' own minima or saddles. RPBE has no dispersion term, so can put a state that dispersion binds, as it does a large adsorbed molecule, far too high.", "search": "Paths were searched with the potential PET-MAD (PET-MAD-S 1.6, learned from r²SCAN without spin), with D3(BJ) added. From 8 choices of reacting atoms it relaxed 208 poses with the bonds half made, tried to climb from 33 of them to saddles, and drove the bonds from 20 other starts, and found 53 paths, repeats included. The choices were of these sorts: at an NH bonded to three Ti, with that group's own hydrogen; at an NH bonded to three Ti, with the proton of a neighbour, an NH bonded to three Ti; at an NH bonded to three Ti, with that group's own hydrogen, from a start that also touches an NH bonded to three Ti. A second learned potential made 148 further searches for saddles and relaxed 200 poses of the adsorbed gas. 7 of the lowest paths were then tried in DFT. The record gives one that runs downhill from the gas if there is one, and otherwise the lowest, preferring those without side reactions. Each saddle has a negative curvature in DFT, and was followed down on both sides. A lower path, or another reaction altogether, may exist. Any barrier between the gas and the path's start wasn't searched for in DFT.", "zero_point_terms": "They are harmonic, from the vibrations of 16 atoms at and around the reacting bonds, with all the others held. Each is for r²SCAN+rVV10's own states, and needn't suit a method whose value is between others. None is given for a value whose free molecule isn't wholly among those atoms.", "warnings": "The optimiser's points go through the program's interface for dynamics, which can warn of a trajectory's energy whenever the search jumps to an unrelated structure. A real change of electronic state at a given structure shows against its single point, and is then listed as a doubt."}, "known_errors": ["This sort of step missed our check against measurements. Against 4 measured apparent activation energies, of silanes with silica's OH and of water with Al–CH₃, with zero-point terms added, r²SCAN+rVV10 was off by 0.27 eV on average (31% of their mean size), and too low in 2. On the same structures the error was 0.26 eV (30%) in HSE06-D3(BJ), 0.28 eV (33%) in rev-vdW-DF2, 0.48 eV (56%) in RPBE. Of 5 differences over 0.3 eV between those cases, r²SCAN+rVV10 had the right sign in 3, and was off by 0.45 eV (55%) on average. One reference was measured in supercritical CO₂, and one is our slope through two measured rates. No barrier of a metal precursor, or on a nitride, was checked. As a rough test of energies, one molecule's ligand exchanges in r²SCAN+rVV10 released this share of a whole cycle's measured heat, which includes the film's condensation: 72% for Al₂O₃.", "In 97 random steps of this kind, searched with one potential, a second search with twice the tries found a path more than 0.1 eV lower, or one with no barrier, in 16, where barriers averaged 0.9 eV. Three slower ones hadn't ended, and neither search can find a mechanism that wasn't among its routes.", "On our structures, mostly of non-metals, VASP's single points repeated 133 of r²SCAN+rVV10's barriers to 0.008 eV on average (1% of their mean size), and 159 reaction energies to 0.012 eV (1%). A finer k-mesh moved such values by under 0.01 eV on average (under 1%), and by 0.17 eV at most.", "Energies are electronic ones, extrapolated to no smearing, with no zero-point, thermal or entropy terms and no spin–orbit coupling. They hold for this slab and coverage, and the slab's size wasn't varied for this case."], "reacting_bonds": {"site_and_mechanism": "at an NH bonded to three Ti, with that group's own hydrogen, from a start that also touches an NH bonded to three Ti", "bonds_to_form": ["H102–C126", "In121–N101"], "bonds_to_break": ["N101–H102", "In121–C126"], "pairs_that_the_search_drew_together": ["In121–N95"]}, "outcome": "One saddle was found on the path.", "values": [{"quantity": "barrier", "definition": "The energy of the saddle less that of the path's start.", "eV": {"r²SCAN+rVV10": 0.81, "rev-vdW-DF2": 0.82, "RPBE": 1.02}, "agreement": "The slab's 2 methods with dispersion span 0.01 eV, or 1% of r²SCAN+rVV10's value.", "zero_point_term_to_add_eV": {"r²SCAN+rVV10": -0.12}}, {"quantity": "saddle's energy from the gas", "definition": "The energy of the saddle less that of the reactants apart. It's negative where the saddle lies below the gas's level.", "eV": {"r²SCAN+rVV10": 0.07, "rev-vdW-DF2": 0.29, "RPBE": 1.55}, "agreement": "The slab's 2 methods with dispersion agree on the sign, and span 0.22 eV. RPBE, without dispersion, has the same sign as r²SCAN+rVV10."}, {"quantity": "reverse barrier", "definition": "The energy of the saddle less that of the path's end.", "eV": {"r²SCAN+rVV10": 1.65, "rev-vdW-DF2": 1.62, "RPBE": 1.84}, "agreement": "The slab's 2 methods with dispersion span 0.03 eV, or 2% of r²SCAN+rVV10's value.", "zero_point_term_to_add_eV": {"r²SCAN+rVV10": -0.14}}, {"quantity": "largest rise", "definition": "Each method's own largest rise from one state to a later one, between the reactants and the products, among the states that it calculated. In r²SCAN+rVV10 it's from the path's start to the saddle.", "eV": {"r²SCAN+rVV10": 0.81, "rev-vdW-DF2": 0.82, "RPBE": 1.55}, "agreement": "The slab's 2 methods with dispersion span 0.01 eV, or 1% of r²SCAN+rVV10's value.", "zero_point_term_to_add_eV": {"r²SCAN+rVV10": -0.12}}, {"quantity": "adsorption energy", "definition": "The energy of the path's start less that of the reactants apart. It's negative where the gas binds, before it reacts. Only places near the reacting sites were searched.", "eV": {"r²SCAN+rVV10": -0.74, "rev-vdW-DF2": -0.53, "RPBE": 0.53}, "agreement": "The slab's 2 methods with dispersion agree on the sign, and span 0.21 eV, or 28% of r²SCAN+rVV10's value. RPBE, without dispersion, has the opposite sign to r²SCAN+rVV10."}, {"quantity": "reaction energy", "definition": "The energy of the products apart less that of the reactants apart. It's negative where the step releases energy. The surface after was relaxed from this path's end, and may not be in its lowest form.", "eV": {"r²SCAN+rVV10": -1.37, "rev-vdW-DF2": -1.17, "RPBE": -0.43}, "agreement": "The slab's 2 methods with dispersion agree on the sign, and span 0.20 eV, or 15% of r²SCAN+rVV10's value. RPBE, without dispersion, has the same sign as r²SCAN+rVV10."}, {"quantity": "reaction energy before anything leaves", "definition": "The energy of the path's end less that of the reactants apart.", "eV": {"r²SCAN+rVV10": -1.58, "rev-vdW-DF2": -1.33, "RPBE": -0.29}, "agreement": "The slab's 2 methods with dispersion agree on the sign, and span 0.25 eV, or 16% of r²SCAN+rVV10's value. RPBE, without dispersion, has the same sign as r²SCAN+rVV10."}, {"quantity": "desorption energy of what leaves", "definition": "The energy of the products apart less that of the path's end. It includes the surface's relaxation afterwards, and no barrier to it was searched for.", "eV": {"r²SCAN+rVV10": 0.2, "rev-vdW-DF2": 0.16, "RPBE": -0.14}, "agreement": "The slab's 2 methods with dispersion agree on the sign, and span 0.04 eV, or 20% of r²SCAN+rVV10's value. RPBE, without dispersion, has the opposite sign to r²SCAN+rVV10.", "zero_point_term_to_add_eV": {"r²SCAN+rVV10": -0.04}}], "rate_constants": {"about": "log₁₀ of rates in s⁻¹ over one saddle at one site, by harmonic transition-state theory. Each takes its method's energies, and r²SCAN+rVV10's quantum vibrations of the atoms that the zero-point terms cover, with those under 50 cm⁻¹ raised to that. The spread is that of the methods with dispersion. It isn't the whole error, since tunnelling, other paths, anharmonic motion and the other atoms' entropy are left out. None is given where a barrier is too low for the theory, or from a molecule that the method binds by under 3kT. They haven't been checked against measurements, and aren't rates of growth or etching.", "tables": [{"of": "From the path's start over the saddle. The molecule can desorb instead, so this doesn't rank gases by how readily they react.", "rates": [{"celsius": 100, "log10_per_second": {"r²SCAN+rVV10": 3.3, "rev-vdW-DF2": 3.1, "RPBE": null}, "spread_in_decades": 0.2}, {"celsius": 200, "log10_per_second": {"r²SCAN+rVV10": 5.3, "rev-vdW-DF2": 5.2, "RPBE": null}, "spread_in_decades": 0.1}, {"celsius": 300, "log10_per_second": {"r²SCAN+rVV10": 6.6, "rev-vdW-DF2": 6.5, "RPBE": null}, "spread_in_decades": 0.1}, {"celsius": 400, "log10_per_second": {"r²SCAN+rVV10": 7.5, "rev-vdW-DF2": 7.4, "RPBE": null}, "spread_in_decades": 0.1}]}, {"of": "Backwards from the path's end over the saddle. The molecule can desorb instead, so this doesn't rank gases by how readily they react.", "rates": [{"celsius": 100, "log10_per_second": {"r²SCAN+rVV10": -9.0, "rev-vdW-DF2": -8.7, "RPBE": null}, "spread_in_decades": 0.3}, {"celsius": 200, "log10_per_second": {"r²SCAN+rVV10": -4.8, "rev-vdW-DF2": -4.5, "RPBE": null}, "spread_in_decades": 0.3}, {"celsius": 300, "log10_per_second": {"r²SCAN+rVV10": -2.0, "rev-vdW-DF2": null, "RPBE": null}}]}]}, "notes": ["A separate search over sites and conformers found no product of this equation alone that lies more than 0.05 eV below this path's."], "states": {"about": "All of these are r²SCAN+rVV10's, unless a key names another method. An atom's number is its place in the cell, and a bonded neighbour is any atom within about 1.3 times the sum of the covalent radii, which at a saddle can be a mere contact. Energies count from the surface before the step, with any arriving gas far away. An imaginary wavenumber is from DFT's curvature along a direction that the optimiser's model gave, so its size is a lower limit. Stiff vibrations are the harmonic ones above 1300 cm⁻¹, of the atoms around the reacting bonds alone. Where a molecule has no bound empty level, its LUMO is a state of its box. The dipole is the whole cell's, and is positive where its positive end is on top.", "in_order": [{"state": "the surface before the step", "is": "a minimum", "lengths_Å": {"N101–H102": 1.01}, "stiff_vibrations_per_cm": [3508, 3509], "bonded_neighbours_Å": {"N95": "H96 1.01, Ti78 2.03, Ti81 2.03, Ti82 2.03", "N101": "H102 1.01, Ti81 2.03, Ti84 2.03, Ti80 2.03", "H102": "N101 1.01"}, "bader_charges_e": {"N95": -1.45, "N101": -1.45, "H102": 0.35}, "work_function_eV": 2.49, "dipole_e_Å": 1.76}, {"state": "the arriving gas", "is": "a molecule of InC₃H₉", "lengths_Å": {"In121–C126": 2.17}, "stiff_vibrations_per_cm": [1450, 1453, 3031, 3106, 3126], "bonded_neighbours_Å": {"In121": "C122 2.17, C126 2.17, C130 2.17", "C126": "H127 1.09, H128 1.09, H129 1.09, In121 2.17"}, "bader_charges_e": {"In121": 1.23, "C126": -0.38}, "homo_lumo_gap_eV": {"r²SCAN+rVV10": 4.75}}, {"state": "the path's start", "is": "a minimum", "energy_eV": -0.74, "lengths_Å": {"H102–C126": 2.41, "In121–N101": 2.57, "N101–H102": 1.02, "In121–C126": 2.2, "In121–N95": 3.37}, "stiff_vibrations_per_cm": [1453, 1456, 3007, 3089, 3091, 3381, 3496], "bonded_neighbours_Å": {"N95": "H96 1.02, Ti81 2.02, Ti78 2.03, Ti82 2.04", "N101": "H102 1.02, Ti81 2.02, Ti84 2.08, Ti80 2.17, In121 2.57", "H102": "N101 1.02", "In121": "C130 2.19, C122 2.20, C126 2.20, N101 2.57", "C126": "H128 1.09, H129 1.09, H127 1.09, In121 2.20"}, "bader_charges_e": {"N95": -1.46, "N101": -1.53, "H102": 0.38, "In121": 1.3, "C126": -0.38, "sum over the atoms from the gas": -0.06}, "work_function_eV": 3.45, "dipole_e_Å": 1.26}, {"state": "the saddle", "is": "a saddle", "energy_eV": 0.07, "lengths_Å": {"H102–C126": 1.51, "In121–N101": 2.43, "N101–H102": 1.25, "In121–C126": 2.49, "In121–N95": 2.48}, "angles_deg": {"N101–H102–C126": 175, "In121–C126–H102": 57, "H102–N101–In121": 60, "C126–In121–N101": 68}, "imaginary_wavenumber_per_cm": 1223, "stiff_vibrations_per_cm": [1448, 1456, 1514, 2991, 3053, 3089, 3432], "bonded_neighbours_Å": {"N95": "H96 1.02, Ti81 2.06, Ti82 2.07, Ti78 2.15, In121 2.48", "N101": "H102 1.25, Ti84 2.02, Ti81 2.02, Ti80 2.04, In121 2.43", "H102": "N101 1.25, In121 2.10", "In121": "H102 2.10, C122 2.19, C130 2.19, C126 2.49, N101 2.43, N95 2.48", "C126": "H127 1.09, H129 1.09, H128 1.10, In121 2.49"}, "bader_charges_e": {"N95": -1.51, "N101": -1.56, "H102": 0.38, "In121": 1.43, "C126": -0.38}, "work_function_eV": 3.33, "dipole_e_Å": 1.32}, {"state": "the path's end", "is": "a minimum", "energy_eV": -1.58, "lengths_Å": {"H102–C126": 1.09, "In121–N101": 2.16, "N101–H102": 2.93, "In121–C126": 3.62, "In121–N95": 2.38}, "bonded_neighbours_Å": {"N95": "H96 1.02, Ti82 2.09, Ti81 2.09, Ti78 2.19, In121 2.38", "N101": "Ti80 1.95, Ti84 1.99, Ti81 2.03, In121 2.16", "H102": "C126 1.09", "In121": "N101 2.16, N95 2.38, C122 2.19, C130 2.19", "C126": "H128 1.09, H127 1.09, H129 1.09, H102 1.09"}, "bader_charges_e": {"N95": -1.52, "N101": -1.55, "H102": 0.0, "In121": 1.42, "C126": -0.01}, "work_function_eV": 3.08, "dipole_e_Å": 1.45}, {"state": "the surface after the step", "is": "a minimum", "lengths_Å": {"In121–N101": 2.15, "In121–N95": 2.4}, "stiff_vibrations_per_cm": [3430], "bonded_neighbours_Å": {"N95": "H96 1.02, Ti82 2.09, Ti81 2.09, Ti78 2.20, In121 2.40", "N101": "Ti80 1.95, Ti84 1.99, Ti81 2.03, In121 2.15", "In121": "N101 2.15, N95 2.40, C122 2.19, C130 2.19"}, "bader_charges_e": {"N95": -1.52, "N101": -1.55, "In121": 1.42}, "work_function_eV": 3.1, "dipole_e_Å": 1.44}, {"state": "the leaving gas", "is": "a molecule of CH₄", "lengths_Å": {"H102–C126": 1.09}, "bonded_neighbours_Å": {"H102": "C126 1.09", "C126": "H128 1.09, H127 1.09, H129 1.09, H102 1.09"}, "bader_charges_e": {"H102": -0.01, "C126": 0.02}, "homo_lumo_gap_eV": {"r²SCAN+rVV10": 9.74}}]}, "structures": {"about": "Positions in Å of the reacting groups and the atoms that hold them, with the vacuum along +z. The slab is periodic in its plane, so two bonded atoms may be printed a cell apart. The minima and saddles are r²SCAN+rVV10's.", "the path's start": "Ti78 0.86 4.48 14.28; Ti80 6.04 1.46 14.23; Ti81 3.47 2.99 14.35; Ti82 3.45 5.98 14.28; Ti84 6.03 4.50 14.28; N95 2.58 4.49 15.36; H96 2.50 4.56 16.37; N101 5.17 3.02 15.46; H102 5.84 2.62 16.12; In121 4.49 3.39 17.91; C122 4.44 5.52 18.43; H123 4.15 5.55 19.49; H124 3.69 6.09 17.87; H125 5.40 6.02 18.35; C126 6.33 2.31 18.46; H127 6.34 1.28 18.09; H128 6.39 2.28 19.55; H129 7.23 2.81 18.09; C130 2.60 2.41 18.43; H131 2.40 2.69 19.47; H132 1.76 2.76 17.83; H133 2.64 1.32 18.39", "the saddle": "Ti78 0.84 4.47 14.24; Ti80 6.03 1.50 14.30; Ti81 3.46 2.98 14.33; Ti82 3.46 5.98 14.29; Ti84 6.03 4.46 14.31; N95 2.62 4.49 15.45; H96 2.01 4.76 16.23; N101 5.18 2.99 15.40; H102 5.62 2.72 16.54; In121 3.97 3.71 17.38; C122 4.48 5.58 18.39; H123 4.21 5.45 19.44; H124 3.94 6.44 18.00; H125 5.55 5.78 18.34; C126 6.05 2.46 17.96; H127 6.13 1.37 17.91; H128 5.68 2.69 18.97; H129 7.05 2.90 17.89; C130 2.54 2.40 18.40; H131 2.49 2.71 19.44; H132 1.53 2.46 17.98; H133 2.87 1.35 18.39", "the path's end": "Ti78 0.84 4.47 14.24; Ti80 6.01 1.54 14.37; Ti81 3.45 2.97 14.28; Ti82 3.46 5.97 14.29; Ti84 6.03 4.46 14.32; N95 2.64 4.48 15.49; H96 2.00 4.75 16.24; N101 5.18 2.99 15.36; H102 6.88 2.82 17.74; In121 4.14 3.63 17.14; C122 4.83 5.30 18.38; H123 4.70 5.02 19.42; H124 4.24 6.21 18.20; H125 5.88 5.53 18.22; C126 7.17 2.39 18.70; H127 6.82 1.36 18.74; H128 6.72 2.96 19.50; H129 8.25 2.41 18.79; C130 3.30 2.03 18.38; H131 3.62 2.20 19.41; H132 2.20 2.04 18.37; H133 3.64 1.04 18.07"}, "run_times": ["search for the step's paths with the learned potential PET-MAD and D3(BJ) (133 atoms): 2,702 s on 16 vCPUs (AMD EPYC).", "first guesses at the step's saddles with the learned potential PET-MAD and D3(BJ) (133 atoms): 586 s on 16 vCPUs (AMD EPYC).", "searches for saddles and their ends with a learned potential, and not DFT, 3 runs (133 atoms): 15 to 118 s each on one shared H100.", "turning groups about their bonds, with no energies: 3 s on 4 vCPUs (Intel Xeon).", "relaxations with a learned potential, and not DFT, 2 runs (128 to 133 atoms): 18 to 31 s each on one shared H100.", "checks of the proposed structures with the learned potential PET-MAD and D3(BJ), 2 runs (133 atoms): 27 to 160 s each on 8 vCPUs (AMD EPYC, Intel Xeon).", "r²SCAN+rVV10 relaxation in our DFT code, with the learned potential PET-MAD choosing the steps, 9 runs (120 to 133 atoms): 115 to 489 s each on 16 vCPUs (AMD EPYC, Intel Xeon).", "r²SCAN+rVV10 single point in our DFT code, with a search for lower electronic states, 12 runs (120 to 133 atoms): 535 to 2,031 s each on 16 vCPUs (AMD EPYC, Intel Xeon, Intel Xeon 6975P-C).", "r²SCAN+rVV10 relaxation of a molecule in our DFT code, with the learned potential PET-MAD choosing the steps, 3 runs (5 to 13 atoms): 21 to 42 s each on 8 vCPUs (AMD EPYC, Intel Xeon).", "r²SCAN+rVV10 single point of a molecule in our DFT code, with a search for lower electronic states, 3 runs (5 to 13 atoms): 19 to 45 s each on 8 vCPUs (AMD EPYC, Intel Xeon).", "r²SCAN+rVV10 search for saddles and their ends in our DFT code, with the learned potential PET-MAD choosing the steps (133 atoms): 5,271 s on 16 vCPUs (AMD EPYC).", "search for the lowest product with the learned potential PET-MAD and D3(BJ) (133 atoms): 492 s on 16 vCPUs (AMD EPYC).", "rev-vdW-DF2 single point of a molecule in our DFT code, with a search for lower electronic states, 2 runs (5 to 13 atoms): 17 to 50 s each on 8 vCPUs (AMD EPYC, Intel Xeon).", "RPBE single point of a molecule in our DFT code, with a search for lower electronic states, 2 runs (5 to 13 atoms): 7 to 12 s each on 8 vCPUs (AMD EPYC).", "rev-vdW-DF2 single point in our DFT code, with a search for lower electronic states (120 atoms): 443 s on 16 vCPUs (AMD EPYC).", "RPBE single point in our DFT code, with a search for lower electronic states (120 atoms): 341 s on 16 vCPUs (AMD EPYC).", "rev-vdW-DF2 single points on 4 structures in our DFT code, with a search for lower electronic states (133 atoms): 1,577 s on 16 vCPUs (AMD EPYC).", "RPBE single points on 4 structures in our DFT code, with a search for lower electronic states (133 atoms): 1,434 s on 16 vCPUs (AMD EPYC).", "r²SCAN+rVV10 force constants by finite differences in our DFT code, 5 runs (120 to 133 atoms): 1,998 to 3,751 s each on 16 vCPUs (AMD EPYC, Intel Xeon).", "r²SCAN+rVV10 force constants by finite differences in our DFT code, 2 runs (5 to 13 atoms): 91 to 259 s each on 8 vCPUs (AMD EPYC)."]}